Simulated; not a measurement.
{"formula": "ZnNi2O3(O2)", "space_group": "C2/m", "property": "magnetic ground state among collinear orders", "method": {"name": "r²SCAN", "program": "dft", "known_error": "On oxides and halides that come out as metals without a U in our tests, it told rightly whether a magnet has a net moment or is an antiferromagnet in 25 of 44, and gave moments to 32 of 38 that have no magnetic order. Its competing phases and elements may have used any of our builds. Put on one zero, their energies agreed within 0.13 meV per atom in nine of ten, but about one magnetic run in fifty ended in another state."}, "notes": ["The moments are spins alone, and a site's is that within a sphere whose radius is about 0.4 of its atom's shortest bond.", "A label such as Ni1 counts that element's sites, in the structure's order.", "The polarisation is averaged over about 0.1 eV.", "r²SCAN can give a metal moments that are too large, or that the real one lacks, and can choose the wrong order."], "caution": "Some of these results are doubtful; see the notes after them.", "values": {"magnetic_order": "ferromagnetic", "kind_of_order_is_decided_in_this_method": false, "net_moment_μB_per_formula_unit": 2.0, "magnetisation_T": 0.27, "site_moments_μB": {"Ni1": 0.9, "Ni2": 1.18, "O1": -0.14, "O2": -0.11, "O3": 0.11, "O4": 0.09}, "spin_polarisation_at_fermi_level_percent": 100, "whole_band_gap_of_the_insulating_spin_eV": 2.04, "list_of_orders_from_another_structure_or_filling": [{"order": "parallel spins", "energy_meV_per_magnetic_atom": 0}, {"order": "spins opposed in none of the Ni1–Ni1 pairs at 2.87 Å, all of the Ni2–Ni2 pairs at 2.87 Å, none of the Ni1–Ni2 pairs at 2.94 Å and all of the Ni2–Ni2 pairs at 4.85 Å", "energy_meV_per_magnetic_atom": 11.7}, {"order": "spins opposed in none of the Ni1–Ni1 pairs at 2.87 Å, none of the Ni2–Ni2 pairs at 2.87 Å, none of the Ni1–Ni2 pairs at 2.94 Å and all of the Ni2–Ni2 pairs at 4.85 Å", "energy_meV_per_magnetic_atom": 16.3}, {"order": "spins opposed in all of the Ni1–Ni1 pairs at 2.87 Å, all of the Ni2–Ni2 pairs at 2.87 Å, none of the Ni1–Ni2 pairs at 2.94 Å and all of the Ni2–Ni2 pairs at 4.85 Å", "energy_meV_per_magnetic_atom": 34}]}, "structure": {"cell": {"a": 12.643, "b": 2.989, "c": 10.974, "beta": 125.07}, "sites": [["Zn", "4i", 0.0285, 0, 0.1734], ["Ni", "4i", 0.2478, 0, 0.6096], ["Ni", "4i", 0.2617, 0, 0.8932], ["O", "4i", 0.1488, 0.5, 0.6202], ["O", "4i", 0.1552, 0.5, 0.7482], ["O", "4i", 0.1507, 0, -0.0355], ["O", "4i", 0.1549, 0, 0.397], ["O", "4i", 0.3653, 0, 0.8185]], "relaxed_in": "r²SCAN", "starting_structure": "a calculated one from the Alexandria database"}, "ground_state": {"method": "r²SCAN", "program": "dft", "energy_above_hull_meV_per_atom": 140}, "notes_on_the_results": {"notes": ["By their coarse meshes of k-points, the list's energies can be several meV off.", "The runs in the list of orders had another structure, spin state or filling of the orbitals than the ground state, so their energies don't measure the coupling of its spins.", "The crystal's relaxation moved far from the starting structure.", "The magnetic order is undecided, since the lowest states are too close to rank with confidence. One of them has opposed spins and no net moment, and the values are for another.", "This is the lowest state found from 43 collinear starts. The list's distances and energies, per Ni, are from rougher runs with fewer k-points, on one structure from earlier in the search, far from the final one. With the two compared states relaxed and with the full k-points, the best other state (spins opposed in none of the Ni1–Ni1 pairs at 2.87 Å, none of Ni2–Ni2 at 2.87 Å, none of Ni1–Ni2 at 2.94 Å and all of Ni2–Ni2 at 4.85 Å) lies 3.5 meV per Ni higher. The list leaves out further states, from +18.1 up.", "Parallel spins gain 545 meV per Ni by a distortion that changes the crystal's symmetry, to which an opposed order led, and the comparison allows for that.", "A distortion to a lower symmetry strains the crystal by up to 1.7% and shifts atoms by up to 0.04 Å, which is averaged out in the structure that is given. Before that averaging, Ni2 has 6 O at 1.90 to 2.07 Å; Ni1 has 6 O at 1.88 to 2.04 Å.", "It is a half-metal, with its gap in the minority spin. The crystal's O₂ or O₃ groups have unpaired electrons, which r²SCAN spreads into a band. The superoxides of K, Rb and Cs are really insulators (Kováčik et al., 2012, arXiv:1206.1423), and this crystal may well be one too."]}}